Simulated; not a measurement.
{"series": "Capture at the (+1/0) level of interstitial Si, in several hosts", "what_changes": "the host", "about": "These values are gathered from the members' own records, and the series may have further members that aren't given here. A pair of members is compared in the methods that have both. The methods disagree on it if two put it in opposite orders, each by more than any stated margin, and it's otherwise too close to tell if one is within that margin. Signs are counted likewise. A percentage is null where the mean size is within the margin. Agreement between methods doesn't show that they're right.", "quantities": [{"quantity": "the level above the valence band, in eV", "methods_and_checks": ["DFT, in supercells of 120 to 224 sites, with the screened hybrid HSE06, r²SCAN with 1/ε∞ of exact exchange (DD-r²SCAN), the middle-range hybrid HISS and plain r²SCAN. Each has its own band edges and its own curves, along the line between the two charges' minima. A small v is a vacancy. HSE06's levels passed their lab check, missing 55 measured ones, mostly in Si, Ge and GaN, by 0.13 eV on average (10% of the gap), while HISS's and r²SCAN's failed it. HSE06's differences within a host missed by 0.14 eV, nearly their own mean size, its only three in oxides were about 0.4 eV too shallow, and no gate oxide or silicon nitride was checked."], "members": [{"member": "Si_i in SiGe, ordered as zinc blende (the real alloy is random)", "note": "+1 is never the stable charge. Its own record has further notes. It's outside the gap in r²SCAN."}, {"member": "Si_i in 3C-SiC", "note": "+1 is never the stable charge.", "HSE06": 1.52, "DD-r²SCAN": 1.71, "HISS": 1.9, "r²SCAN": 1.12}, {"member": "Si_i in 4H-SiC", "note": "+1 is never the stable charge. Its own record has further notes.", "HSE06": 1.83, "DD-r²SCAN": 2.0, "HISS": 2.16, "r²SCAN": 1.46}, {"member": "Si_i in β-Si₃N₄", "note": "Its own record has further notes.", "HSE06": 3.59, "DD-r²SCAN": 4.18, "HISS": 4.15, "r²SCAN": 2.97}]}, {"quantity": "the mean of the two charges' relaxation energies, in eV", "methods_and_checks": ["DFT, in supercells of 120 to 224 sites, with the screened hybrid HSE06, r²SCAN with 1/ε∞ of exact exchange (DD-r²SCAN), the middle-range hybrid HISS and plain r²SCAN. Each has its own band edges and its own curves, along the line between the two charges' minima. A small v is a vacancy. These missed their lab check: 20 in HSE06, mostly in GaN, were too large by 0.17 eV on average (53% of their mean), as an offset and not a factor, though changes within a host were good to 28%."], "members": [{"member": "Si_i in SiGe, ordered as zinc blende (the real alloy is random)", "note": "+1 is never the stable charge. Its own record has further notes. r²SCAN's rests on an extended curve."}, {"member": "Si_i in 3C-SiC", "note": "+1 is never the stable charge.", "HSE06": 0.29, "DD-r²SCAN": 0.32, "r²SCAN": 0.27}, {"member": "Si_i in 4H-SiC", "note": "+1 is never the stable charge. Its own record has further notes.", "HSE06": 0.41, "DD-r²SCAN": 0.43, "HISS": 0.46}, {"member": "Si_i in β-Si₃N₄", "note": "Its own record has further notes.", "HSE06": 0.97, "DD-r²SCAN": 1.0, "HISS": 1.01, "r²SCAN": 0.95}]}, {"quantity": "the classical barrier to capturing an electron, in eV, where the level is in the gap and the curves give one under 2.5", "methods_and_checks": ["DFT, in supercells of 120 to 224 sites, with the screened hybrid HSE06, r²SCAN with 1/ε∞ of exact exchange (DD-r²SCAN), the middle-range hybrid HISS and plain r²SCAN. Each has its own band edges and its own curves, along the line between the two charges' minima. A small v is a vacancy. These missed their lab check: half of 16 in HSE06 were 0.12 to 2.3 eV where the measured activation energy is under 0.09, so a high one doesn't show that the real capture is slow."], "members": [{"member": "Si_i in SiGe, ordered as zinc blende (the real alloy is random)", "note": "+1 is never the stable charge. Its own record has further notes. HSE06's rests on an extended curve."}, {"member": "Si_i in 3C-SiC", "note": "+1 is never the stable charge."}, {"member": "Si_i in 4H-SiC", "note": "+1 is never the stable charge. Its own record has further notes."}, {"member": "Si_i in β-Si₃N₄", "note": "Its own record has further notes."}]}, {"quantity": "the classical barrier to capturing a hole, in eV, where the level is in the gap and the curves give one under 2.5", "methods_and_checks": ["DFT, in supercells of 120 to 224 sites, with the screened hybrid HSE06, r²SCAN with 1/ε∞ of exact exchange (DD-r²SCAN), the middle-range hybrid HISS and plain r²SCAN. Each has its own band edges and its own curves, along the line between the two charges' minima. A small v is a vacancy. These missed their lab check: half of 16 in HSE06 were 0.12 to 2.3 eV where the measured activation energy is under 0.09, so a high one doesn't show that the real capture is slow."], "members": [{"member": "Si_i in SiGe, ordered as zinc blende (the real alloy is random)", "note": "+1 is never the stable charge. Its own record has further notes.", "HISS": 0.0}, {"member": "Si_i in 3C-SiC", "note": "+1 is never the stable charge. HSE06's, DD-r²SCAN's and HISS's rest on an extended curve."}, {"member": "Si_i in 4H-SiC", "note": "+1 is never the stable charge. Its own record has further notes. HSE06's, DD-r²SCAN's, HISS's and r²SCAN's rest on an extended curve."}, {"member": "Si_i in β-Si₃N₄", "note": "Its own record has further notes. HSE06's is over 2.5."}]}]}